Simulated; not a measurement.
{"formula": "CrAs", "space_group": "P6_3/mmc", "property": "altermagnetism and spin splitting", "method": {"name": "r²SCAN", "program": "dft", "known_error": "Its classing of a given order agreed with a second analysis for all 137 antiferromagnets in our tests, and r²SCAN overstated the largest splitting by 40% in the one metal that we set against photoemission (Yang et al., arXiv:2405.12575)."}, "notes": ["In the calculated order, spins are opposed in all of the Cr–Cr pairs at 2.73 Å and in none at 3.76 Å. The real crystal's pattern can be another.", "A mean splitting is over a k-mesh with points where symmetry allows no splitting, which in our tests made it typically 5% too low, and can hide most of a small one.", "The remaining notes are on the crystal's structure and ground state.", "r²SCAN can give a metal moments that are too large, or that the real one lacks, and can choose the wrong order.", "r²SCAN's large moments on Cr made several metals' volumes over 5% too large in our tests."], "structure": {"cell": {"a": 3.757, "c": 5.467}, "sites": [["Cr", "2a", 0, 0, 0], ["As", "2c", "1/3", "2/3", 0.25]], "relaxed_in": "r²SCAN", "starting_structure": "a calculated one from the Materials Project"}, "values": {"is_altermagnet": true, "largest_spin_moment_within_a_sphere_μB": 2.84, "wave_type": "g", "mean_splitting_in_the_top_1_eV_of_filled_states_eV": 0.295, "mean_splitting_in_the_bottom_1_eV_of_empty_states_eV": 0.22, "largest_splitting_in_those_filled_states_eV": 1.135, "largest_spin_polarisation_of_a_current_percent": 0, "is_clearly_below_other_sorts_of_order": true, "best_other_order_less_best_altermagnet_meV_per_magnetic_atom": 26}, "measured": ["Measured on CrAs (phase not stated): ordered moment 1.7 μB (for Cr, helimagnetic, ambient pressure, neutron diffraction).", "Measured on CrAs (MnP type): ordered moment 1.7 μB (for Cr, double-helix order)."], "ground_state": {"method": "r²SCAN", "program": "dft", "energy_above_hull_meV_per_atom": 0, "magnetic_order": "antiferromagnetic"}, "notes_on_the_results": {"notes": ["It is an altermagnet, of g-wave type. No translation or inversion takes one spin's atoms to the other's, but a sixfold screw rotation does. So the two spins' bands are split, with a sign that changes across four surfaces through Γ. Of the orders that were searched, the best that isn't an altermagnet lies 26 meV per Cr higher. An order that alternates from cell to cell is no altermagnet. For each of the 3 distinct ways to double the cell, the one that is most like this order was also run, with no atom moved from this order's own relaxed structure. The lowest of those, which alternates across the (100) planes, lies 79 meV per Cr higher. The energy that is given for the best other order counts the lowest of the doubled cells too.", "The splittings leave out spin–orbit coupling, and are between each band and the same band of the other spin at its k-point. The largest splitting found in the top 1 eV of the filled states is 1.13 eV, between −1.28 and −0.15 eV from the Fermi level, at a point near k = (0.2, 0, 0.17). Bands are paired in order of energy, which understates a splitting where they cross. By its symmetry, a current is unpolarised in every direction. Here k is in the reciprocal axes of the conventional cell."]}, "run_times": {"this_property": ["r²SCAN single point, 4 runs (spin-polarised): from 11 s (4 atoms, 800 k-points) to 27 s (8 atoms, 400 k-points) on 4 vCPUs (AMD EPYC), summing to 75 s."]}}